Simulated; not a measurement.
{"formula": "Zn3V2O8", "space_group": "Cmce", "property": "elastic stiffness", "method": {"name": "r²SCAN, from the stresses under strains of about 1% with the atoms relaxed, at 0 K", "program": "dft", "known_error": "In our tests of r²SCAN on semiconductors and insulators without moments, the bulk modulus was typically 6% from the measured one (167 crystals), and the shear modulus 4%, mostly too high (57)."}, "notes": ["The constants are the independent ones, in Voigt's notation, with x along a and y in the plane of a and b.", "The first three moduli are a polycrystal's, as Hill's means of Reuss's and Voigt's bounds, and they give the sound speeds and the Debye temperature. The hydrostatic bulk modulus is a single crystal's, in the limit of zero pressure. The minimum conductivity is Cahill's estimate of what vibrations alone would carry in the same solid fully disordered, at high temperature, and isn't the crystal's.", "An elastically stable crystal can still have unstable vibrations.", "The remaining notes are on the crystal's structure and ground state.", "In our tests on thirteen oxides of pentavalent V, the gap in r²SCAN was from 13% narrower than the measured one to 30% wider, and more often wider."], "structure": {"cell": {"a": 6.052, "b": 11.54, "c": 8.243}, "sites": [["Zn", "4a", 0, 0, 0], ["Zn", "8e", 0.25, 0.1361, 0.25], ["V", "8f", 0, 0.1223, 0.6202], ["O", "8f", 0, 0.0005, 0.7547], ["O", "8f", 0, 0.2501, 0.2277], ["O", "16g", 0.2284, 0.1183, 0.5011]], "relaxed_in": "r²SCAN", "starting_structure": "a calculated one from the Materials Project"}, "values": {"bulk_modulus_GPa": 131, "shear_modulus_GPa": 52.3, "young_modulus_GPa": 138, "poisson_ratio": 0.32, "elastically_stable": true, "elastic_constants_GPa": {"C11": 182, "C12": 74.4, "C13": 106, "C22": 221, "C23": 111, "C33": 201, "C44": 60.1, "C55": 67.3, "C66": 37.9}, "density_g_per_cm3": 4.91, "hydrostatic_bulk_modulus_GPa": 130, "bulk_modulus_bounds_GPa": [130, 132], "shear_modulus_bounds_GPa": [50.6, 53.9], "universal_anisotropy_index": 0.34, "bulk_over_shear_modulus": 2.5, "young_moduli_along_x_y_z_GPa": [125, 158, 115], "linear_compressibilities_along_x_y_z_per_TPa": [3.42, 2.47, 1.81], "longitudinal_sound_speed_km_per_s": 6.39, "transverse_sound_speed_km_per_s": 3.26, "mean_sound_speed_km_per_s": 3.65, "debye_temperature_K": 488, "minimum_lattice_thermal_conductivity_W_per_m_K": 1.4}, "measured": ["The measured bulk modulus is 120 GPa, with its pressure derivative fixed at 4, by high-pressure x-ray diffraction (quoted by Sánchez-Martín et al., The Journal of Physical Chemistry C, 2023).", "Crystals usually soften as they warm, so a modulus that is measured at room temperature tends to lie below the true one at 0 K.", "Measured: bulk modulus 120 GPa (kagome staircase, orthorhombic, XRD under pressure).", "Measured: bulk modulus 120 GPa (orthorhombic ambient phase, 300 K, high-pressure synchrotron powder XRD).", "Measured: bulk modulus 115 GPa (powder, high-pressure XRD to 15 GPa).", "Measured: density 5 g/cm³.", "Measured: density 5000 kg/m³.", "Measured: density 5000 kg/m³, or 5 g/cm³."], "ground_state": {"method": "r²SCAN", "program": "dft", "energy_above_hull_meV_per_atom": 0, "magnetic_order": "none"}, "run_times": {"this_property": ["r²SCAN relaxation in a fixed cell for the elastic constants, 7 runs (26 atoms, 72 k-points): from 16 s (1 step) to 1.7 min (6 steps) on 16 vCPUs, summing to 6.4 min."]}}